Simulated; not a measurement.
{"material": "amorphous Si₇₃C₂₇ at 2.516 g/cm³", "family": "covalent amorphous films", "design": {"base": "Si", "second": "C", "second_percent": 27, "third": null, "third_percent": 0, "fourth": null, "fourth_percent": 0, "packing": 103}, "nominal_atomic_percent": {"C": 27.0, "Si": 73.0}, "method": "One cell of this glass, which learned potentials quenched from the melt and DFT then relaxed. One cell's values scatter about the glass's. Springs hindered gas molecules from forming while it was hot, and where there is Si they also hinder any O from bonding to C or H. The density is an input. So fast a quench leaves far more dangling bonds than a real film has, and the composition may really crystallise or unmix. VASP then calculated the cells in r²SCAN+rVV10 at one k-point, without spin. A cell counts as relaxed if no force is over 0.15 eV/Å. A learned potential proposes how the ions follow a strain or a field, and directions in which it slides are pinned. That can leave one cell's modulus a fifth too high. The moduli are Voigt's averages, an upper bound. Neighbours are counted within 0.4 Å of the sum of their covalent radii but not across four-membered rings, and their means are over the atoms other than hydrogen. The mean bond length averages each kind of bond's median, and leaves out bonds to hydrogen. The formation energy is from the elements' crystals and molecules, whose runs had their own cutoff and k-meshes, with no correction. The electrons' responses are plain r²SCAN's. The spectrum is of independent electrons on a finer mesh, with the empty bands raised by HSE06's shift. The index is at 633 nm, from ε∞ in a finite field, with that spectrum's dispersion. A defect's absorption can pull a cell's index below √ε∞.", "check_against_measurements": {"summary": "Against measurements on deposited films, at their measured densities, this method's mean error, and its root-mean-square error in a change, were: Young's modulus 15% high and 31% (9 cases, and 4 with no value); index 31% high and 76% (10 cases, and 7 with no value); dielectric constant κ 4% low and 23% (13 cases, and 1 with no value). Over amorphous materials of all sorts, they were 1% high and 2% for 50 bond lengths, and 1% high and 13% for 53 coordination numbers. The index did no better than predicting no change. No formation energy or thermal conductivity was compared.", "properties": {"Young's modulus": {"bar": "missed, with an error in a change of 31%, against a bar of 22% and 143% for predicting no change", "least_change_taken_as_resolved": "37%"}, "dielectric constant κ": {"bar": "missed, with an error in a change of 23%, against a bar of 15% and 40% for predicting no change", "least_change_taken_as_resolved": "27%"}, "mean bond length": {"bar": "missed, with an error in a change of 2.7% among films, against a bar of 2% and 22% for predicting no change", "least_change_taken_as_resolved": "4%"}, "mean coordination number": {"bar": "missed, with an error in a change of 13% (15% among films), against a bar of 10% and 69% for predicting no change", "least_change_taken_as_resolved": "17%"}}, "failed": {"refractive index": "an error in a change of 76%, against a bar of 3.5% and 18% for predicting no change"}}, "doubts": ["Its gap in r²SCAN is under 0.25 eV on the spectrum's finer mesh, and defect levels often inflate such a cell's ε∞, which here is 15.9."], "atoms_in_the_cell": {"C": 27, "Si": 73}, "density_g_per_cm3": 2.516, "youngs_modulus_gpa": 165.547, "mean_coordination": 4.0, "mean_bond_length_angstrom": 2.134, "formation_energy_ev_per_atom": 0.284, "pressure_gpa": -3.307, "static_dielectric_constant": 20.145, "refractive_index": 3.929, "bulk_modulus_gpa": 96.977, "shear_modulus_gpa": 68.099, "electronic_dielectric_constant": 15.946, "hse06_gap_between_levels_at_gamma_ev": 0.397, "failures": [], "structure_from_the_learned_potential": {"cubic_cell_side_angstrom": 11.615, "positions_angstrom": {"C": [[10.814, 2.683, 7.03], [5.22, 8.924, 3.132], [0.498, 3.4, 1.653], [7.742, 11.311, 1.305], [8.721, 9.888, 10.082], [10.174, 0.771, 11.326], [1.709, 7.259, 10.049], [7.307, 0.498, 9.929], [4.823, 1.299, 0.678], [5.352, 0.35, 3.489], [2.72, 10.677, 4.466], [0.197, 0.224, 2.427], [1.75, 1.127, 0.043], [2.286, 3.287, 6.737], [10.881, 3.726, 5.775], [5.05, 6.429, 9.877], [0.79, 1.609, 5.089], [7.535, 2.235, 1.915], [2.756, 1.806, 2.97], [1.247, 10.154, 11.239], [8.024, 5.279, 10.395], [3.65, 8.02, 0.639], [3.377, 10.791, 1.548], [5.76, 9.793, 11.46], [5.652, 4.361, 0.664], [8.048, 6.131, 6.272], [6.817, 7.111, 1.073]], "Si": [[7.874, 7.403, 7.696], [6.316, 0.914, 1.91], [4.168, 10.516, 3.177], [7.372, 10.691, 11.197], [6.523, 2.209, 9.679], [3.078, 1.017, 1.359], [2.685, 4.497, 8.144], [3.939, 2.472, 6.238], [9.563, 1.259, 6.431], [8.281, 9.695, 8.188], [4.326, 1.829, 3.991], [10.738, 10.341, 2.92], [10.588, 6.907, 2.296], [4.148, 8.45, 6.629], [2.841, 6.591, 1.54], [10.017, 5.487, 6.148], [1.342, 6.418, 8.364], [4.173, 4.744, 1.956], [1.0, 1.824, 6.945], [8.441, 9.95, 2.363], [4.337, 7.639, 4.312], [0.582, 9.845, 8.04], [1.564, 9.163, 4.715], [5.817, 3.588, 5.294], [2.065, 3.535, 2.782], [10.289, 7.251, 4.593], [5.201, 5.436, 3.909], [1.523, 5.851, 11.355], [10.645, 2.177, 4.633], [8.919, 1.214, 1.295], [0.3, 0.028, 0.471], [7.102, 6.032, 2.694], [6.095, 11.339, 5.1], [1.822, 8.176, 6.868], [1.606, 0.562, 3.805], [9.136, 4.331, 0.052], [7.961, 7.148, 4.635], [11.218, 5.014, 1.039], [9.229, 0.088, 9.814], [10.874, 9.51, 5.072], [2.092, 6.881, 3.829], [3.584, 7.619, 10.425], [2.417, 11.462, 10.389], [4.475, 11.159, 0.038], [10.756, 5.664, 8.369], [2.321, 9.397, 0.985], [5.04, 9.483, 9.716], [3.793, 10.814, 6.13], [6.346, 5.85, 11.248], [7.88, 3.977, 8.976], [1.195, 3.547, 5.141], [10.5, 2.552, 10.709], [6.359, 11.131, 8.554], [10.914, 1.949, 2.366], [6.885, 9.266, 4.079], [4.977, 2.914, 11.291], [7.343, 3.954, 1.556], [6.825, 4.871, 7.038], [9.021, 6.634, 9.554], [5.418, 8.46, 1.228], [5.675, 7.659, 8.407], [7.185, 1.614, 6.044], [9.742, 8.475, 10.751], [10.175, 3.418, 8.605], [2.794, 3.963, 10.479], [4.873, 5.326, 8.348], [5.53, 1.514, 7.693], [0.69, 8.528, 2.424], [2.156, 11.586, 7.97], [0.501, 8.81, 10.191], [8.657, 7.905, 1.186], [1.069, 2.817, 11.49], [10.131, 10.635, 7.073]]}}, "structure_relaxed_by_dft": {"cubic_cell_side_angstrom": 11.615, "positions_angstrom": {"C": [[10.796, 2.65, 7.024], [5.219, 8.942, 3.131], [0.5, 3.395, 1.608], [7.733, 11.309, 1.3], [8.705, 9.87, 10.097], [10.245, 0.757, 11.313], [1.705, 7.261, 10.055], [7.345, 0.529, 9.928], [4.833, 1.283, 0.677], [5.335, 0.348, 3.484], [2.721, 10.679, 4.471], [0.187, 0.228, 2.406], [1.765, 1.116, 0.006], [2.286, 3.28, 6.732], [10.874, 3.726, 5.769], [5.058, 6.46, 9.878], [0.795, 1.603, 5.086], [7.548, 2.225, 1.984], [2.724, 1.793, 2.945], [1.254, 10.14, 11.229], [8.031, 5.265, 10.408], [3.645, 8.007, 0.647], [3.359, 10.779, 1.548], [5.736, 9.779, 11.456], [5.674, 4.349, 0.691], [8.076, 6.161, 6.284], [6.817, 7.105, 1.086]], "Si": [[7.929, 7.426, 7.713], [6.304, 0.91, 1.935], [4.161, 10.531, 3.172], [7.328, 10.68, 11.217], [6.519, 2.224, 9.666], [3.067, 1.008, 1.351], [2.68, 4.493, 8.141], [3.939, 2.471, 6.186], [9.535, 1.246, 6.366], [8.273, 9.708, 8.174], [4.372, 1.936, 3.863], [10.729, 10.34, 2.897], [10.589, 6.873, 2.294], [4.123, 8.448, 6.63], [2.889, 6.534, 1.533], [10.036, 5.481, 6.163], [1.34, 6.404, 8.376], [4.217, 4.697, 2.029], [0.981, 1.818, 6.945], [8.443, 9.94, 2.366], [4.319, 7.665, 4.313], [0.529, 9.829, 8.027], [1.572, 9.172, 4.743], [5.797, 3.672, 5.374], [2.043, 3.525, 2.776], [10.286, 7.236, 4.586], [5.171, 5.479, 3.989], [1.553, 5.839, 11.359], [10.658, 2.188, 4.616], [8.886, 1.211, 1.299], [0.346, 0.009, 0.475], [7.081, 6.021, 2.736], [6.097, 11.346, 5.09], [1.803, 8.147, 6.866], [1.61, 0.561, 3.802], [9.138, 4.327, 0.083], [7.955, 7.166, 4.63], [11.239, 5.022, 1.001], [9.204, 0.041, 9.978], [10.881, 9.507, 5.034], [2.092, 6.894, 3.8], [3.577, 7.655, 10.425], [2.432, 11.447, 10.374], [4.468, 11.147, 0.057], [10.765, 5.639, 8.387], [2.317, 9.38, 0.985], [5.007, 9.478, 9.699], [3.778, 10.836, 6.146], [6.362, 5.844, 11.265], [7.877, 3.983, 8.978], [1.202, 3.538, 5.136], [10.501, 2.569, 10.708], [6.379, 11.142, 8.54], [10.937, 1.97, 2.338], [6.889, 9.278, 4.095], [4.998, 2.904, 11.304], [7.367, 3.961, 1.614], [6.854, 4.908, 7.071], [9.036, 6.617, 9.57], [5.413, 8.45, 1.24], [5.72, 7.688, 8.368], [7.173, 1.634, 6.008], [9.741, 8.456, 10.771], [10.151, 3.402, 8.598], [2.815, 3.955, 10.466], [4.863, 5.413, 8.322], [5.52, 1.542, 7.67], [0.657, 8.523, 2.41], [2.105, 11.58, 7.979], [0.48, 8.8, 10.195], [8.649, 7.899, 1.206], [1.085, 2.805, 11.451], [10.103, 10.602, 6.986]]}}, "run_times": ["melt and quenches on learned NEPs in LAMMPS, and an anneal on PET-MAD-S 1.6, 6 runs (100 atoms): 2,576 to 4,542 s each on 4 vCPUs (AMD EPYC, Intel Xeon).", "r²SCAN+rVV10 relaxation in VASP, 6 runs (100 atoms): 361 to 1,275 s each on 16 vCPUs (AMD EPYC, Intel Xeon).", "r²SCAN response to a field in VASP, 4 runs (100 atoms): 928 to 3,853 s each on 16 vCPUs (AMD EPYC, Intel Xeon).", "r²SCAN+rVV10 force constants in VASP, 4 runs (100 atoms): 454 to 667 s each on 16 vCPUs (AMD EPYC, Intel Xeon).", "r²SCAN+rVV10 elastic constants in VASP, 6 runs (100 atoms): 649 to 1,402 s each on 16 vCPUs (AMD EPYC, Intel Xeon).", "HSE06 levels in VASP, 4 runs (100 atoms): 87 to 133 s each on 16 vCPUs (AMD EPYC, Intel Xeon).", "r²SCAN optical spectrum in VASP, 4 runs (100 atoms): 278 to 524 s each on 16 vCPUs (AMD EPYC, Intel Xeon)."]}